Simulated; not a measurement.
{"material": "amorphous Y₀.₇B₀.₃O₁.₅ on GaN", "family": "amorphous insulators on GaN and silicon carbide", "design": {"channel": "GaN", "host": "Y", "guest": "B", "share": 0.3, "nitrogen": 0}, "what": "band alignment of amorphous Y₀.₇B₀.₃O₁.₅ on GaN(0001)", "method": "The line-up is the mean of 10 stacks in r²SCAN, and the insulator's edges are the median of 6 vibrating cells in dielectric-dependent PBE0. All were quenched with the learned potential PET-MAD. The channel's edges are HSE06's, with spin–orbit coupling. The code is our DFT code, but for the channel's lattice and spin–orbit shift and the permittivity, which are VASP's. The interfaces are abrupt, with no interlayer. A stack has a gap if r²SCAN gives it over 0.3 eV at its one k-point. The others are averaged in, and the barriers are unsound if they are the majority. The optical permittivity is from r²SCAN in VASP.", "check_against_measurements": {"summary": "Barriers for holes were compared with 18 photoemission values from three groups, mostly of simple oxides on GaN. A change of insulator within one group's values was 0.63 eV off, against 1.03 eV for predicting no change, but among the metal oxides alone it was hardly better than predicting no change. Barriers for electrons failed the same check (1.6 eV off, no better than no change), and oxynitrides, the interface's own dipole and the other properties are unchecked.", "properties": {"barrier for holes": {"bar": "missed, with an error in a change of 0.63 eV, where 0.5 was allowed and predicting no change gives 1.03", "least_change_taken_as_resolved": "0.65 eV"}}, "failed": {"barrier for electrons": "an error in a change of 1.63 eV, against a bar of 0.50 and 1.60 for predicting no change"}}, "known_limit": "Against 12 measured cases on GaN and SiC, ten of this method's conduction edges were within about 0.8 eV, as often high as low. MgO's was about 3 eV too low, and that of an oxide of Al and Ti 1.5 eV too high. So a change in the barrier for electrons between insulators was no better than predicting none.", "caveats": ["By our own rule, a cell is partly crystallised if its cations' strongest Bragg peak is over half a perfect crystal's. Glassy ones have 0.15 to 0.4 of it, and some lie between.", "The hybrid's gaps of these glasses can miss those of real films by about 2 eV either way. Silica's is 9.9 eV against a measured 8.9 (Afanas'ev and Stesmans, 2000), and MgO's barriers on GaN are 2.3 eV for holes and 0.1 for electrons, against a measured 1.2 and 2.8 (Supardan and colleagues, 2019)."], "percent_of_stacks_with_a_gap": 100.0, "channel_gap_ev": 3.154, "values": {"electron_barrier_ev": 2.172, "hole_barrier_ev": 1.166, "insulator_gap_ev": 6.492, "density_g_cm3": 4.36, "optical_permittivity": 3.349}, "standard_errors_of_sampling": {"electron_barrier_ev": 0.156, "hole_barrier_ev": 0.122, "insulator_gap_ev": 0.137, "density_g_cm3": 0.037, "optical_permittivity": 0.023}, "partly_crystallised_but_counted_with_the_rest": {"stacks": "0 of 10", "cells_of_the_glass": "0 of 6"}, "definitions": "The barrier for holes is the channel's valence edge less the insulator's, and that for electrons is the insulator's conduction edge less the channel's. By our own rule, the glass's valence edge passes over one filled level for every 20 anions, which in oxides usually puts it 0.2 to 0.7 eV under the highest, and with nitrogen can put it further. Its conduction edge passes over up to as many empty levels that are spread over fewer than ten atoms.", "run_times": ["r²SCAN and HSE06 on the channel's crystal in our DFT code (4 atoms): 11 s on 16 vCPUs (Intel Xeon).", "melt, quench and vibrations of the glass with PET-MAD, 6 runs (100 atoms): 1,463 to 1,581 s each on 4 vCPUs (AMD EPYC).", "r²SCAN relaxation of the glass in our DFT code, 6 runs (100 atoms): 143 to 268 s each on 16 vCPUs (AMD EPYC).", "levels of the glass in our DFT code, once with HSE06 and twice with dielectric-dependent PBE0, 6 runs (100 atoms): 179 to 656 s each on 16 vCPUs (AMD EPYC, Intel Xeon).", "melt and quench of the insulator on the channel with PET-MAD, 10 runs (287 atoms): 721 to 3,861 s each on 16 vCPUs (AMD EPYC, Intel Xeon).", "r²SCAN relaxation of the stack in our DFT code, 10 runs (377 atoms): 347 to 742 s each on 16 vCPUs (AMD EPYC, Intel Xeon)."]}